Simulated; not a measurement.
{"material": "ScRu on ZnO(0001)", "family": "contacts to zinc oxide and gallium oxide", "design": {"semiconductor": "ZnO", "face": "(0001)", "contact": "ScRu"}, "name": "ScRu on ZnO(0001)", "semiconductor": "ZnO", "semiconductor_face": "(0001)", "contact": "ScRu", "contact_structure": "relaxed from COD 1523180", "contact_space_group": "Pm-3m", "spin": "none, so any magnetic order is left out", "terminating_element": null, "segregated_element": null, "method": "Periodic cells of alternating semiconductor and contact, each with two interfaces and its own orientation of the contact, which takes the strain. The learned potential PET-MAD chose each cell's endings and arrangement. Our DFT code then relaxed all but the semiconductor's middle in r²SCAN (PAW, 480 eV). A barrier joins r²SCAN's Fermi level to the bulk's HSE06 band edges through the electrostatic potential in that middle, with spin–orbit coupling in the valence edge. It is the named face's, and the interface energy is the mean of that face's and the opposite one's. The interface energy is against the bulk semiconductor and the strained contact, whose strain energy is the learned potential's, at the chemical potentials given, which are in the middle of any range that is left free, and against the pure element for any added atoms. That with no reservoir has each cell at the potentials that favour it least, of those that the two crystals allow. A relaxation has settled once its forces are under 0.12 eV/Å and the next step promises under 0.03 eV, or once they are under 0.35 eV/Å and two steps have gained under 0.03 eV.", "check_against_measurements": {"summary": "This method failed its comparison with measurements on such contacts. Against published electron barriers of 28 contacts on ZnO and β-Ga₂O₃, it was 0.57 eV off (root mean square), and 0.28 eV too low on average. The difference between two contacts was 0.75 eV off, which is worse than the 0.25 eV of predicting none, as it makes barriers vary with the metal far more than measured ones do. Compounds and interface energies are unchecked. That comparison came before the search was made to favour stoichiometric faces, and a rerun of most of its cases was still worse than predicting none. The calculated gaps of ZnO and β-Ga₂O₃ are only 2.50 and 4.19 eV, against a measured 3.35 (as quoted in Allen's thesis, University of Canterbury, 2008) and 4.88 (as quoted by Mock et al., Physical Review B 96, 245205, 2017), so hole barriers are probably too low. So these values are this method's, and aren't known to be a real contact's.", "properties": {}}, "notes": ["on this polar face the barrier is rough, as the potential's slope in the semiconductor's middle is followed in a straight line to the face", "every interface is clean and at 0 K; the search lets the outer 3 to 4 Å of each crystal mix, which for a reactive metal can take up most or all of the contact, as that may be only 11 Å thick", "the search is short and can miss the lowest arrangement, and the barriers have no image lowering or band bending", "the k-mesh is shifted to leave out the zone's centre, so states at a band's very edge aren't sampled; a negative barrier means that the Fermi level lies in the band, and its size is rough", "VASP supplied the band edges' small steps from the k-mesh to the true extrema, and the spin–orbit shift", "in choosing the cells, any more or less O than a stoichiometric face has was priced at whichever end of the semiconductor's range of chemical potentials favours it least", "the search could add or remove outer atoms, so the element that meets the contact needn't be the one that usually ends this face"], "caution": "Some of these results are doubtful; see the notes after them.", "electron_barrier_eV": -0.79, "hole_barrier_eV": 3.29, "hse06_band_gap_eV": 2.5, "interface_energy_J_per_m2": -3.27, "interface_energy_with_no_reservoir_J_per_m2": -1.12, "values_are": "means over the cells", "cells_without_a_result": 0, "barrier_standard_error_eV": 0.27, "barrier_standard_error_is": "from the 0.27 eV by which such a contact's cells usually scatter", "chemical_potentials_against_the_elements_eV": {"Zn": -1.64, "O": -1.64, "Sc": -0.58, "Ru": -0.58}, "cells": [{"contact_face": "(111)", "contact_strains_percent": [-5.1, -5.1], "area_angstrom2": 63.6, "formula": "O63Ru24Sc31Zn55", "electron_barrier_eV": -0.79, "hole_barrier_eV": 3.29, "interface_energy_J_per_m2": -3.27, "rough_electron_barrier_at_the_opposite_face_eV": -0.18, "depth_of_the_deepest_atom_whose_bonding_differs_from_the_bulks_angstrom": 5.3, "k_mesh": [4, 4, 1], "largest_force_eV_per_angstrom": 0.057, "relaxation_settled": true, "thickest_mixed_layer_angstrom": 4.1, "contact_atoms": 55, "contact_atoms_over_3.6_angstrom_from_the_semiconductors": 25, "structure_from_the_learned_potential": {"lattice_angstrom": [[-1.619, 8.415, 0.0], [-6.478, -5.61, 0.0], [-2.286, 0.038, 36.42]], "species": ["Ru", "Ru", "Ru", "Ru", "Sc", "Sc", "Sc", "Sc", "Ru", "Ru", "Ru", "Ru", "Zn", "Zn", "Zn", "Sc", "Sc", "Sc", "O", "O", "O", "O", "O", "O", "O", "Sc", "Zn", "Zn", "Zn", "Sc", "O", "O", "O", "O", "O", "O", "O", "Zn", "Zn", "Zn", "Zn", "Zn", "Zn", "Zn", "O", "O", "O", "O", "O", "O", "O", "Zn", "Zn", "Zn", "Zn", "Zn", "Zn", "Zn", "O", "O", "O", "O", "O", "O", "O", "Zn", "Zn", "Zn", "Zn", "Zn", "Zn", "Zn", "O", "O", "O", "O", "O", "O", "O", "Zn", "Zn", "Zn", "Zn", "Zn", "Zn", "Zn", "O", "O", "O", "O", "O", "O", "O", "Zn", "Zn", "Zn", "Zn", "Zn", "Zn", "Zn", "O", "O", "O", "O", "O", "O", "O", "Zn", "Zn", "Zn", "Zn", "Zn", "Zn", "Zn", "Zn", "Zn", "Zn", "Zn", "O", "Zn", "O", "Zn", "O", "Zn", "O", "O", "O", "O", "Sc", "O", "Sc", "Sc", "O", "O", "Sc", "O", "O", "Sc", "Sc", "O", "O", "Ru", "Ru", "Ru", "Ru", "Sc", "Sc", "Sc", "Sc", "Ru", "Ru", "Ru", "Ru", "Sc", "Sc", "Sc", "Sc", "Ru", "Ru", "Ru", "Ru", "Sc", "Sc", "Sc", "Sc", "Ru", "Ru", "Ru", "Ru", "Sc", "Sc", "Sc", "Sc"], "cartesian_positions_angstrom": [[-1.532, 5.837, -15.95], [-0.744, 1.622, -15.914], [-4.747, 2.997, -15.847], [-4.012, -1.189, -15.85], [-4.077, 5.39, -15.05], [-3.136, 1.015, -14.869], [-7.186, 2.665, -14.849], [-6.344, -1.712, -14.823], [-5.608, 0.851, -13.983], [-2.65, 3.394, -13.975], [-1.528, -0.839, -13.925], [-4.716, -3.372, -13.474], [-1.475, 5.672, -13.448], [-0.758, 1.625, -13.379], [-3.749, 5.405, -12.462], [-4.789, -0.894, -12.035], [-3.16, 2.164, -11.638], [-6.623, 1.898, -11.634], [-4.781, -2.851, -11.167], [-3.43, 0.195, -10.859], [-4.932, 2.624, -10.686], [-0.074, -0.016, -10.729], [-6.26, 0.081, -10.708], [-1.625, 2.91, -10.633], [-3.316, 5.614, -10.557], [-6.434, -3.689, -10.345], [-1.798, -0.845, -10.229], [-4.934, 4.561, -10.128], [-1.533, 4.826, -10.168], [-4.844, 0.869, -9.319], [-6.437, -3.72, -8.292], [-1.588, -0.903, -8.224], [-4.929, 4.707, -8.176], [-3.372, 1.781, -8.128], [-4.84, -0.792, -8.099], [-1.633, 4.653, -8.181], [-6.331, 1.769, -8.126], [-7.985, 2.763, -7.652], [-1.7, 2.738, -7.65], [-3.253, 5.629, -7.592], [-4.892, -2.689, -7.548], [-4.864, 2.922, -7.377], [-3.095, -0.056, -7.347], [-6.596, -0.072, -7.352], [-4.878, -2.786, -5.587], [-6.506, -0.008, -5.443], [-3.21, -0.013, -5.441], [-4.854, 2.838, -5.461], [0.022, 0.007, -5.65], [-1.625, 2.784, -5.645], [-3.242, 5.614, -5.604], [-6.492, -3.748, -4.927], [-1.67, 4.624, -4.898], [-4.862, -0.94, -4.874], [-6.494, 1.89, -4.885], [-1.547, -0.952, -4.893], [-3.219, 1.885, -4.884], [-4.869, 4.735, -4.89], [-6.478, -3.74, -2.929], [-1.619, 4.675, -2.929], [-4.858, -0.935, -2.929], [-6.478, 1.87, -2.929], [-1.619, -0.935, -2.929], [-3.239, 1.87, -2.929], [-4.858, 4.675, -2.929], [-4.858, -2.805, -2.296], [-6.478, 0.0, -2.296], [-3.239, 0.0, -2.296], [-4.858, 2.805, -2.296], [0.0, 0.0, -2.296], [-1.619, 2.805, -2.296], [-3.239, 5.61, -2.296], [-4.858, -2.805, -0.316], [-6.478, 0.0, -0.316], [-3.239, 0.0, -0.316], [-4.858, 2.805, -0.316], [0.0, 0.0, -0.316], [-1.619, 2.805, -0.316], [-3.239, 5.61, -0.316], [-6.478, -3.74, 0.316], [-1.619, 4.675, 0.316], [-4.858, -0.935, 0.316], [-6.478, 1.87, 0.316], [-1.619, -0.935, 0.316], [-3.239, 1.87, 0.316], [-4.858, 4.675, 0.316], [-6.478, -3.74, 2.296], [-1.619, 4.675, 2.296], [-4.858, -0.935, 2.296], [-6.478, 1.87, 2.296], [-1.619, -0.935, 2.296], [-3.239, 1.87, 2.296], [-4.858, 4.675, 2.296], [-4.858, -2.805, 2.929], [-6.478, 0.0, 2.929], [-3.239, 0.0, 2.929], [-4.858, 2.805, 2.929], [0.0, 0.0, 2.929], [-1.619, 2.805, 2.929], [-3.239, 5.61, 2.929], [-4.903, -2.823, 4.997], [-6.493, 0.033, 4.954], [-3.2, -0.005, 4.927], [-4.858, 2.812, 4.899], [0.06, 0.021, 4.957], [-1.621, 2.786, 4.928], [-3.291, 5.576, 4.942], [-6.523, -3.745, 5.588], [-1.65, 4.664, 5.457], [-4.851, -0.931, 5.42], [-6.444, 1.904, 5.645], [-1.548, -0.972, 5.433], [-3.25, 1.895, 5.583], [-4.898, 4.647, 5.612], [-4.802, 2.121, 7.666], [-3.058, 0.234, 7.505], [-4.995, -2.652, 7.987], [-6.534, 0.177, 7.68], [-1.645, 4.626, 7.503], [-7.752, 2.582, 7.963], [-5.031, 4.636, 7.64], [-2.162, 2.719, 7.801], [-4.798, -0.796, 7.511], [-3.225, 5.641, 8.064], [-1.474, -0.896, 7.479], [-6.72, -3.669, 7.861], [-3.693, 2.617, 9.309], [-6.966, 3.187, 9.694], [-4.991, 4.104, 9.813], [-3.718, 5.614, 9.922], [-6.764, -3.792, 10.077], [-3.051, -1.267, 10.666], [-4.991, -2.476, 10.249], [-1.836, 0.425, 10.517], [-3.21, 1.852, 11.288], [-1.314, 3.074, 11.257], [-4.42, 0.082, 11.43], [-6.208, -1.082, 11.513], [-7.002, 2.623, 11.678], [-7.291, 0.634, 11.694], [-4.941, 3.161, 11.66], [-4.64, -3.109, 12.513], [-1.383, -0.133, 12.57], [-2.297, 4.1, 12.853], [-5.434, 1.167, 12.968], [-7.079, -3.46, 13.408], [-3.776, -0.729, 13.55], [-7.946, 0.687, 13.72], [-4.642, 3.567, 13.718], [-3.003, 1.667, 14.508], [-6.228, -1.189, 14.516], [-7.104, 3.056, 14.569], [-3.842, 5.879, 14.604], [-1.417, -0.176, 15.601], [-4.669, -3.014, 15.579], [-2.194, 3.967, 15.62], [-5.436, 1.169, 15.634], [-7.063, -3.487, 16.534], [-3.834, -0.687, 16.542], [-7.886, 0.725, 16.58], [-4.649, 3.532, 16.586], [-3.833, 5.868, 17.549], [-7.077, 3.056, 17.559], [-3.025, 1.655, 17.548], [-6.264, -1.149, 17.562], [-1.402, -0.206, 18.563], [-4.646, -3.022, 18.532], [-2.214, 3.994, 18.563], [-5.461, 1.191, 18.578], [-4.63, 3.521, 19.521], [-7.892, 0.72, 19.519], [-3.819, -0.68, 19.525], [-7.088, -3.488, 19.489]]}, "structure_relaxed_in_r2scan": {"lattice_angstrom": [[-1.619, 8.415, 0.0], [-6.478, -5.61, 0.0], [-2.346, 0.01, 36.319]], "species": ["Ru", "Ru", "Ru", "Ru", "Sc", "Sc", "Sc", "Sc", "Ru", "Ru", "Ru", "Ru", "Zn", "Zn", "Zn", "Sc", "Sc", "Sc", "O", "O", "O", "O", "O", "O", "O", "Sc", "Zn", "Zn", "Zn", "Sc", "O", "O", "O", "O", "O", "O", "O", "Zn", "Zn", "Zn", "Zn", "Zn", "Zn", "Zn", "O", "O", "O", "O", "O", "O", "O", "Zn", "Zn", "Zn", "Zn", "Zn", "Zn", "Zn", "O", "O", "O", "O", "O", "O", "O", "Zn", "Zn", "Zn", "Zn", "Zn", "Zn", "Zn", "O", "O", "O", "O", "O", "O", "O", "Zn", "Zn", "Zn", "Zn", "Zn", "Zn", "Zn", "O", "O", "O", "O", "O", "O", "O", "Zn", "Zn", "Zn", "Zn", "Zn", "Zn", "Zn", "O", "O", "O", "O", "O", "O", "O", "Zn", "Zn", "Zn", "Zn", "Zn", "Zn", "Zn", "Zn", "Zn", "Zn", "Zn", "O", "Zn", "O", "Zn", "O", "Zn", "O", "O", "O", "O", "Sc", "O", "Sc", "Sc", "O", "O", "Sc", "O", "O", "Sc", "Sc", "O", "O", "Ru", "Ru", "Ru", "Ru", "Sc", "Sc", "Sc", "Sc", "Ru", "Ru", "Ru", "Ru", "Sc", "Sc", "Sc", "Sc", "Ru", "Ru", "Ru", "Ru", "Sc", "Sc", "Sc", "Sc", "Ru", "Ru", "Ru", "Ru", "Sc", "Sc", "Sc", "Sc"], "cartesian_positions_angstrom": [[-1.5, 5.836, -15.955], [-0.715, 1.627, -15.898], [-4.708, 3.013, -15.823], [-3.957, -1.189, -15.806], [-4.006, 5.398, -15.065], [-3.117, 1.06, -14.918], [-7.162, 2.654, -14.848], [-6.322, -1.707, -14.827], [-5.579, 0.839, -13.97], [-2.598, 3.421, -13.982], [-1.545, -0.797, -13.935], [-4.681, -3.407, -13.463], [-1.461, 5.711, -13.458], [-0.72, 1.628, -13.369], [-3.727, 5.364, -12.478], [-4.808, -0.896, -12.06], [-3.178, 2.137, -11.654], [-6.638, 1.915, -11.618], [-4.774, -2.868, -11.151], [-3.442, 0.179, -10.841], [-4.937, 2.62, -10.678], [-0.07, -0.019, -10.664], [-6.275, 0.074, -10.7], [-1.671, 2.889, -10.603], [-3.324, 5.62, -10.56], [-6.446, -3.677, -10.358], [-1.807, -0.844, -10.223], [-4.936, 4.573, -10.124], [-1.546, 4.817, -10.177], [-4.85, 0.855, -9.336], [-6.444, -3.713, -8.3], [-1.603, -0.901, -8.213], [-4.935, 4.699, -8.167], [-3.385, 1.773, -8.117], [-4.849, -0.792, -8.085], [-1.637, 4.654, -8.181], [-6.335, 1.763, -8.121], [-7.992, 2.767, -7.683], [-1.71, 2.736, -7.675], [-3.258, 5.628, -7.602], [-4.899, -2.693, -7.552], [-4.871, 2.912, -7.378], [-3.108, -0.054, -7.338], [-6.604, -0.07, -7.352], [-4.882, -2.788, -5.581], [-6.511, -0.008, -5.438], [-3.213, -0.015, -5.428], [-4.857, 2.836, -5.455], [0.019, 0.008, -5.657], [-1.627, 2.784, -5.651], [-3.245, 5.613, -5.602], [-6.497, -3.749, -4.936], [-1.673, 4.621, -4.904], [-4.867, -0.941, -4.88], [-6.5, 1.893, -4.893], [-1.545, -0.95, -4.9], [-3.219, 1.886, -4.891], [-4.872, 4.735, -4.896], [-6.478, -3.74, -2.929], [-1.619, 4.675, -2.929], [-4.858, -0.935, -2.929], [-6.478, 1.87, -2.929], [-1.619, -0.935, -2.929], [-3.239, 1.87, -2.929], [-4.858, 4.675, -2.929], [-4.858, -2.805, -2.296], [-6.478, 0.0, -2.296], [-3.239, 0.0, -2.296], [-4.858, 2.805, -2.296], [0.0, 0.0, -2.296], [-1.619, 2.805, -2.296], [-3.239, 5.61, -2.296], [-4.858, -2.805, -0.316], [-6.478, 0.0, -0.316], [-3.239, 0.0, -0.316], [-4.858, 2.805, -0.316], [0.0, 0.0, -0.316], [-1.619, 2.805, -0.316], [-3.239, 5.61, -0.316], [-6.478, -3.74, 0.316], [-1.619, 4.675, 0.316], [-4.858, -0.935, 0.316], [-6.478, 1.87, 0.316], [-1.619, -0.935, 0.316], [-3.239, 1.87, 0.316], [-4.858, 4.675, 0.316], [-6.478, -3.74, 2.296], [-1.619, 4.675, 2.296], [-4.858, -0.935, 2.296], [-6.478, 1.87, 2.296], [-1.619, -0.935, 2.296], [-3.239, 1.87, 2.296], [-4.858, 4.675, 2.296], [-4.858, -2.805, 2.929], [-6.478, 0.0, 2.929], [-3.239, 0.0, 2.929], [-4.858, 2.805, 2.929], [0.0, 0.0, 2.929], [-1.619, 2.805, 2.929], [-3.239, 5.61, 2.929], [-4.896, -2.76, 4.984], [-6.458, 0.058, 4.945], [-3.137, -0.014, 4.898], [-4.803, 2.823, 4.924], [0.118, 0.094, 4.937], [-1.56, 2.833, 4.895], [-3.28, 5.585, 4.926], [-6.494, -3.689, 5.725], [-1.599, 4.703, 5.492], [-4.818, -0.872, 5.497], [-6.382, 1.918, 5.708], [-1.446, -0.961, 5.371], [-3.188, 1.895, 5.499], [-4.926, 4.665, 5.626], [-5.255, 1.104, 8.185], [-2.679, 0.349, 7.417], [-5.008, -2.328, 8.11], [-7.148, -0.469, 8.674], [-2.027, 4.533, 7.438], [-7.431, 2.212, 7.928], [-5.155, 4.848, 7.61], [-2.452, 2.695, 7.748], [-4.396, -0.596, 7.499], [-3.436, 5.773, 7.988], [-1.224, -0.895, 7.437], [-6.704, -3.325, 7.83], [-3.935, 2.329, 9.185], [-7.034, 3.165, 9.604], [-5.055, 4.004, 9.596], [-3.704, 5.471, 9.895], [-6.833, -3.807, 9.851], [-2.96, -1.401, 10.727], [-4.916, -2.561, 10.245], [-1.845, 0.384, 10.408], [-3.232, 1.819, 11.2], [-1.369, 3.091, 11.05], [-4.378, 0.024, 11.411], [-6.2, -1.091, 11.38], [-7.032, 2.633, 11.594], [-7.242, 0.649, 11.689], [-4.977, 3.155, 11.535], [-4.694, -3.075, 12.462], [-1.425, -0.054, 12.532], [-2.297, 4.09, 12.734], [-5.452, 1.169, 12.91], [-7.096, -3.435, 13.35], [-3.818, -0.706, 13.518], [-7.98, 0.702, 13.659], [-4.65, 3.577, 13.602], [-3.008, 1.674, 14.447], [-6.263, -1.184, 14.465], [-7.118, 3.056, 14.512], [-3.874, 5.87, 14.55], [-1.439, -0.182, 15.565], [-4.698, -3.025, 15.52], [-2.216, 3.972, 15.547], [-5.458, 1.175, 15.557], [-7.104, -3.48, 16.481], [-3.856, -0.696, 16.486], [-7.91, 0.718, 16.532], [-4.672, 3.531, 16.514], [-3.864, 5.85, 17.482], [-7.108, 3.047, 17.492], [-3.049, 1.655, 17.48], [-6.287, -1.16, 17.496], [-1.426, -0.211, 18.494], [-4.68, -3.028, 18.444], [-2.228, 3.99, 18.511], [-5.482, 1.176, 18.475], [-4.661, 3.501, 19.437], [-7.913, 0.714, 19.456], [-3.84, -0.692, 19.445], [-7.114, -3.504, 19.456]]}}], "notes_on_the_results": {"notes": ["in cell 1 one or more of the contact's atoms have at least four O neighbours, as in their oxide, which the mixed layer's thickness can miss; the barrier is that of this reacted interface", "in cell 1 the two interfaces together hold much more O than the semiconductor's formula gives, as the search could add and remove atoms; a real contact with less O to draw on could have another barrier", "at electron barriers under 0.37 eV the Fermi level is inside r²SCAN's own conduction band, whose electrons may hold the barrier up", "in its cell the two crystals have mixed, so the interface isn't abrupt: the barrier there is that of the mixed layer found, and not of the contact's own crystal and face, and the interface energy includes the heat of that reaction, as far as this thin cell and short search let it go", "the search could add or remove atoms at the chemical potentials given, as if from a reservoir, and the interface energy includes what that gained; had the two crystals been their only source, with pure elements left over, the same cells would give −1.12 J/m², or less if those elements reacted in turn"]}, "run_times": ["structure search with the learned potential PET-MAD (173 atoms): 647 s on 16 vCPUs (Intel Xeon).", "r²SCAN relaxation in our DFT code (173 atoms): 451 s on 16 vCPUs (AMD EPYC).", "r²SCAN single point in our DFT code (173 atoms): 1,421 s on 16 vCPUs (Intel Xeon)."]}